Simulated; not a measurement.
{"series": "CH3C(CH)N* → CH3CCH* + N*, on the clean faces of conductors", "what_changes": "the face", "about": "These values are gathered from the members' own records, and the series may have further members that aren't given here. A pair of members is compared in the methods that have both. The methods disagree on it if two put it in opposite orders, each by more than any stated margin, and it's otherwise too close to tell if one is within that margin. Signs are counted likewise. A percentage is null where the mean size is within the margin. Agreement between methods doesn't show that they're right.", "quantities": [{"quantity": "the reaction's energy, in eV", "methods_and_checks": ["Plane-wave PAW DFT. rev-vdW-DF2 made the structures and vibrations, from starts that learned potentials proposed, and r²SCAN+rVV10, optB88-vdW and RPBE are single points on those structures. optB88-vdW is close kin to rev-vdW-DF2, so their agreement shows little, and RPBE has no dispersion, so it binds large fragments too weakly. A star marks what is adsorbed. Each fragment is alone in its cell on a clean face, where a film that grows is crowded and rough. Energies are electronic, with no zero-point energy unless they say so. Against 9 binding energies of H, O and small molecules on Ru, Rh and Ir, derived from measurements, the mean absolute error was 0.33 eV (29% of the mean size) in rev-vdW-DF2, 0.49 (43%) in r²SCAN+rVV10, 0.33 (29%) in optB88-vdW and 0.29 (25%) in RPBE. In rev-vdW-DF2, all of them were too strong. RPBE's error is mostly that of NH₃ and two alkanes, which it binds too weakly or not at all. In rev-vdW-DF2, 7 differences between them of over 0.2 eV (0.61 on average) were 25% off, and 100% had the right sign. So rev-vdW-DF2 missed our pass mark (0.2 eV and 25%, with differences under 50% off and 85% right in sign). Trends between faces are barely tested. No measured case had a halogen, a precursor or a large ligand, or was on Mo or a compound."], "members": [{"member": "CoSi(100)", "note": "N* has a moment, but r²SCAN+rVV10 would make the whole slab a magnet. So that method ran without spin, and its energy includes rev-vdW-DF2's change with spin, of -0.01 eV.", "rev-vdW-DF2": 0.76, "r²SCAN+rVV10": 0.7, "optB88-vdW": 0.69, "RPBE": 0.75}, {"member": "Mo₃Si(110)", "rev-vdW-DF2": 0.8, "r²SCAN+rVV10": 0.94, "optB88-vdW": 0.77, "RPBE": 0.74}], "agreement": {"margin": 0.05, "all methods but RPBE": {"on_each_member's_sign": {"agree": 2, "disagree": 0}, "on_each_pair's_order": {"agree": 0, "disagree": 0, "too_close_to_tell": 1}}, "all methods": {"on_each_member's_sign": {"agree": 2, "disagree": 0}, "on_each_pair's_order": {"agree": 0, "disagree": 0, "too_close_to_tell": 1}}, "r²SCAN+rVV10 against rev-vdW-DF2": {"on_each_member's_sign": {"agree": 2, "disagree": 0}, "on_each_pair's_order": {"agree": 0, "disagree": 0, "too_close_to_tell": 1}, "mean_difference": 0.04, "mean_absolute_difference_as_percent_of_the_mean_size": 12.8, "mean_absolute_difference_in_changes_between_members_as_percent_of_their_mean_size": null}, "optB88-vdW against rev-vdW-DF2": {"on_each_member's_sign": {"agree": 2, "disagree": 0}, "on_each_pair's_order": {"agree": 0, "disagree": 0, "too_close_to_tell": 1}, "mean_difference": -0.05, "mean_absolute_difference_as_percent_of_the_mean_size": 6.4, "mean_absolute_difference_in_changes_between_members_as_percent_of_their_mean_size": null}, "RPBE against rev-vdW-DF2": {"on_each_member's_sign": {"agree": 2, "disagree": 0}, "on_each_pair's_order": {"agree": 0, "disagree": 0, "too_close_to_tell": 1}, "mean_difference": -0.035, "mean_absolute_difference_as_percent_of_the_mean_size": 4.5, "mean_absolute_difference_in_changes_between_members_as_percent_of_their_mean_size": null}}}, {"quantity": "the barrier, as the rise from the reactants to the highest of them, the top and the products, in eV", "methods_and_checks": ["Plane-wave PAW DFT. rev-vdW-DF2 made the structures and vibrations, from starts that learned potentials proposed, and r²SCAN+rVV10, optB88-vdW and RPBE are single points on those structures. optB88-vdW is close kin to rev-vdW-DF2, so their agreement shows little, and RPBE has no dispersion, so it binds large fragments too weakly. A star marks what is adsorbed. Each fragment is alone in its cell on a clean face, where a film that grows is crowded and rough. Energies are electronic, with no zero-point energy unless they say so. Against 15 barriers of small molecules on Ru, Rh, Ir and NiAl, derived from measurements (three are those of functionals that match molecular beams, one of them RPBE), the mean absolute error was 0.41 eV (46% of the mean size) in rev-vdW-DF2, 0.50 (55%) in r²SCAN+rVV10, 0.35 (39%) in optB88-vdW and 0.16 (18%) in RPBE. On average rev-vdW-DF2 put the 7 from the gas 0.56 eV (77%) too low, the 5 splittings on the surface 0.29 eV (31%) too low and the 3 recombinations 0.28 eV (22%) too high. In rev-vdW-DF2, 29 differences between them of over 0.2 eV (0.87 on average) were 58% off, and 86% had the right sign. So rev-vdW-DF2 missed our pass mark (0.2 eV and 25%, with differences under 50% off and 85% right in sign). RPBE met it. Trends between faces are barely tested. No measured case had a halogen, a precursor or a large ligand, or was on Mo or a silicide."], "members": [{"member": "CoSi(100)", "note": "N* has a moment, but r²SCAN+rVV10 would make the whole slab a magnet. So that method ran without spin, and its energy includes rev-vdW-DF2's change with spin, of -0.01 eV.", "rev-vdW-DF2": 1.51, "r²SCAN+rVV10": 1.56, "optB88-vdW": 1.51, "RPBE": 1.56}, {"member": "Mo₃Si(110)", "rev-vdW-DF2": 1.38, "r²SCAN+rVV10": 1.51, "optB88-vdW": 1.35, "RPBE": 1.4}], "agreement": {"margin": 0.05, "all methods but RPBE": {"on_each_member's_sign": {"agree": 2, "disagree": 0}, "on_each_pair's_order": {"agree": 0, "disagree": 0, "too_close_to_tell": 1}}, "all methods": {"on_each_member's_sign": {"agree": 2, "disagree": 0}, "on_each_pair's_order": {"agree": 0, "disagree": 0, "too_close_to_tell": 1}}, "r²SCAN+rVV10 against rev-vdW-DF2": {"on_each_member's_sign": {"agree": 2, "disagree": 0}, "on_each_pair's_order": {"agree": 0, "disagree": 0, "too_close_to_tell": 1}, "mean_difference": 0.09, "mean_absolute_difference_as_percent_of_the_mean_size": 6.2, "mean_absolute_difference_in_changes_between_members_as_percent_of_their_mean_size": 61.5}, "optB88-vdW against rev-vdW-DF2": {"on_each_member's_sign": {"agree": 2, "disagree": 0}, "on_each_pair's_order": {"agree": 1, "disagree": 0}, "mean_difference": -0.015, "mean_absolute_difference_as_percent_of_the_mean_size": 1.0, "mean_absolute_difference_in_changes_between_members_as_percent_of_their_mean_size": 23.1}, "RPBE against rev-vdW-DF2": {"on_each_member's_sign": {"agree": 2, "disagree": 0}, "on_each_pair's_order": {"agree": 1, "disagree": 0}, "mean_difference": 0.035, "mean_absolute_difference_as_percent_of_the_mean_size": 2.4, "mean_absolute_difference_in_changes_between_members_as_percent_of_their_mean_size": 23.1}}}]}